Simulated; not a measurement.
{"formula": "Pd3InO6", "space_group": "Cmmm", "property": "electric field gradients and quadrupole couplings", "method": {"name": "r²SCAN", "program": "dft", "known_error": "In our tests on 74 crystals, none a known magnet or with a U, 83 quadrupole couplings lay typically 10% from the measured ones, but small ones can be far off, and in four salts with nearly degenerate d orbitals Fe's Mössbauer splittings were mostly 1.6 to 3 times too large."}, "notes": ["The gradients are for atoms at rest. Vzz is the tensor's principal value of largest size. A coupling is the size of eQVzz/h, for the isotope's tabulated quadrupole moment Q (Stone, IAEA, INDC(NDS)-0833, 2021). A site's number counts its element's sites in the structure's order.", "Spin–orbit coupling is left out, which can move the gradients at and beside In. In our tests it moved some heavy elements' by next to nothing, and Bi's in Bi₂Se₃ by over half.", "The gradients are those of the magnetic state, whose order, uneven filling of the orbitals or slight distortion can give a site a gradient or an asymmetry that the structure's symmetry forbids. Where it makes a site's atoms differ, the largest is given. An NQR line leaves out the hyperfine field of that order, which would split it.", "The remaining notes are on the crystal's structure and ground state.", "Without a U, r²SCAN can turn an insulating oxide or halide with moments into a metal.", "r²SCAN can give a metal moments that are too large, or that the real one lacks, and can choose the wrong order."], "caution": "Some of these results are doubtful; see the notes after them.", "values": {"sites": {"Pd1": {"Vzz_1e21_V_per_m2": null}, "Pd2": {"Vzz_1e21_V_per_m2": null}, "In": {"Vzz_1e21_V_per_m2": 7.12, "asymmetry": 0.6, "Vzz_axis": "along a", "isotope": "115In", "quadrupole_coupling_size_MHz": 133, "highest_NQR_line_MHz": 21.5}, "O1": {"Vzz_1e21_V_per_m2": -9.5, "asymmetry": 0.46, "isotope": "17O", "quadrupole_coupling_size_MHz": 5.88, "highest_NQR_line_MHz": 1.7}, "O2": {"Vzz_1e21_V_per_m2": -8.2, "asymmetry": 0.57, "isotope": "17O", "quadrupole_coupling_size_MHz": 5.08, "highest_NQR_line_MHz": 1.44}}}, "structure": {"cell": {"a": 7.031, "b": 9.973, "c": 3.31}, "sites": [["Pd", "2a", 0, 0, 0], ["Pd", "4f", 0.25, 0.25, 0.5], ["In", "2b", 0.5, 0, 0], ["O", "4j", 0, 0.3499, 0.5], ["O", "8p", 0.2108, 0.1281, 0]], "relaxed_in": "r²SCAN", "starting_structure": "a calculated one from the Alexandria database"}, "ground_state": {"method": "r²SCAN", "program": "dft", "energy_above_hull_meV_per_atom": 20, "magnetic_order": "antiferromagnetic"}, "notes_on_the_results": {"notes": ["In 10²¹ V/m², Vzz comes out as −2.93 (asymmetry 0.66) at Pd1 and +4.91 (asymmetry 0.84) at Pd2. That isn't given as a value, since it's what is left of large parts that cancel, on which our codes have disagreed.", "By Löwdin's projections, In's p orbital along the axis of Vzz holds 0.39 electrons, and the two across it 0.40 each on average. These counts move charge from anions to cations, so they compare only between sites with like neighbours, and to about 0.03 electron. In our tests an imbalance of under 0.2 electron followed the gradient poorly.", "At O1 and O2, a coarser mesh of k-points may change the gradient by up to a quarter, or by 0.04 × 10²¹ V/m² where it is small.", "Where the asymmetry is near 1, Vzz's sign and axis say little."]}, "run_times": {"this_property": ["r²SCAN single point with electric field gradients, 2 runs (10 atoms, spin-polarised): 64 s (1,620 k-points) and 2.1 min (3,456 k-points) on 16 vCPUs (AMD EPYC).", "r²SCAN single point (10 atoms, 768 k-points, spin-polarised): 52 s on 16 vCPUs (AMD EPYC).", "Together these used 64 vCPU-minutes."]}}